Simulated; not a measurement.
{"formula": "Cu3PS4", "space_group": "Pmn2_1", "property": "point defect", "of": {"defect": "S vacancy", "site": ["S", "4b", 0.2372, 0.668, 0.6183]}, "method": {"name": "r²SCAN supercell at one k-point, searched from several starting structures in PBEsol, corrected for its size, and set against HSE06's band edges", "program": "VASP 6.6.1, with our DFT code for the band edges and the permittivity, and pydefect 0.10.1 for the correction", "known_error": "Seven anion vacancies' levels were 0.6 eV from measured ones on average; formation energies were 0.5 eV off for Schottky and Frenkel pairs, nearly all in halides, and a like calculation of neutral oxygen vacancies was 0.8 eV off."}, "notes": ["The remaining notes are on the crystal's structure and ground state.", "r²SCAN puts Cu's and Ag's filled d levels too high, so such a compound's gap is typically 0.6 to 1.1 eV too narrow, and can close."], "caution": "Some of these results are doubtful; see the notes after them.", "structure": {"cell": {"a": 7.22, "b": 6.291, "c": 6.038}, "sites": [["Cu", "2a", 0, 0.1514, 0], ["Cu", "4b", 0.2471, 0.3248, 0.4924], ["P", "2a", 0, 0.8256, 0.5027], ["S", "2a", 0, 0.1355, 0.6231], ["S", "2a", 0, 0.8213, 0.158], ["S", "4b", 0.2372, 0.668, 0.6183]], "relaxed_in": "r²SCAN", "starting_structure": "a measured one from the Crystallography Open Database"}, "values": {"host_band_gap_eV": 2.24, "stable_charges": [0], "further_charges_may_be_stable": true, "transition_levels": [], "formation_energy_with_fermi_level_at_valence_band_top_eV": {"0": 1.25}, "formation_energy_with_fermi_level_in_mid_gap_eV": 1.25, "growth_for_these_energies": {"favours_the_defect": "most", "chemical_potentials_from_elements_at_0_K_eV": {"S": -0.65}, "in_equilibrium_with": ["solid Cu₃S₂ (structure by analogy)", "solid Cu₂P from Alexandria"]}, "opposite_growth": {"chemical_potentials_from_elements_at_0_K_eV": {"S": 0.0}, "in_equilibrium_with": ["elemental S"], "adds_to_formation_energy_eV": 0.65}}, "ground_state": {"method": "r²SCAN", "program": "our DFT code", "energy_above_hull_meV_per_atom": 0, "magnetic_order": "none"}, "notes_on_the_results": {"notes": ["Charges from +2 to 0 were calculated, in a supercell of 64 atoms whose images lie 11.3 Å apart. There, at one mean-value k-point, away from Γ, VASP relaxed eight defect structures with PBEsol, and then, with r²SCAN, the best at each charge that the defect held. A relaxation stops, often at its first step in the second functional, once it is predicted to gain under 4 meV more in the first or 8 meV in the second, and that gain is counted. One that runs out of steps may have up to 50 meV left. The size correction (after Kumagai and Oba) uses a static permittivity of 9.6 to 10.2 by axis. Of three sites it is on the one that is lowest at a charge of +2, by 0.09 and 0.27 eV in PBEsol. Its other charges were started only there, and on another site its levels may differ.", "Aligned by the mean electrostatic potential, HSE06's valence-band top lies 0.69 eV below r²SCAN's, and its conduction-band bottom 0.15 eV above r²SCAN's, whose gap is 1.40 eV with the supercell's settings. Unless it is said below, a deep level stays put while those edges move, so its depth changes by that edge's shift.", "The defect seems to be neutral at every Fermi level, with no level in the gap.", "At a charge of 0, its nearest P (at first 2.10 Å away) moves about 0.25 Å inwards, and its 3 nearest Cu (at first 2.26 to 2.32 Å away) move about 0.6 Å outwards.", "No run was made at a negative charge, since the search stops where PBEsol shows no level of the defect's own for more electrons, so such a state isn't ruled out.", "A separate search, for the crystal's doping limits, found this defect lower, with a formation energy at the valence-band top of 5.07 eV at a charge of −2, though perhaps on another site. So a stable charge or a level may be missing or wrong here."]}, "run_times": {"this_property": ["Our DFT code, r²SCAN single point (16 atoms, 36 k-points): 8 s on 4 vCPUs (AMD EPYC).", "Our DFT code, HSE06 single point with band energies (16 atoms, 54 k-points, bands at 3 k-points): 85 s on 16 vCPUs (AMD EPYC).", "Our DFT code, r²SCAN single point with band energies (16 atoms, 64 k-points, bands at 4 k-points): 13 s on 4 vCPUs (AMD EPYC).", "Our DFT code, r²SCAN DFPT Γ-point phonons, permittivity and Born charges with their ground state (16 atoms, 96 k-points, further k-points of its own for the field's response): 80 s on 16 vCPUs (AMD EPYC).", "pydefect, finite-size charge corrections, 5 runs: 2 s each on 4 vCPUs (Intel Xeon), summing to 10 s.", "Its runs, timed or not, include those on the perfect crystal, and any on an element, but not those behind its hull of competing phases."]}}